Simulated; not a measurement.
{"formula": "SrPt2ZnSi2", "space_group": "P-3m1", "property": "Bader charges", "method": {"name": "r²SCAN, with Bader's analysis of the density", "program": "our DFT code", "known_error": "In our tests on over 100 crystals, our DFT code's and VASP's mean charges of an element differed by 0.01 e in the median, and by about 0.3 e at most, in perchlorates, where our DFT code's match a calculation with all the electrons."}, "notes": ["A Bader charge is not an oxidation state: in a salt it's usually smaller, and in an alloy it also counts how the atoms share the space.", "Our own script averages the atoms' charges, and gives any maximum of the density on a bond between two like atoms of a non-metal or metalloid to those atoms.", "Electrons between the atoms, as in an electride, count as an atom's unless the density has a maximum there.", "The values leave out spin–orbit coupling."], "structure": {"cell": {"a": 4.201, "c": 7.312}, "sites": [["Sr", "1a", 0, 0, 0], ["Pt", "2d", "1/3", "2/3", 0.3288], ["Zn", "1b", 0, 0, 0.5], ["Si", "2d", "1/3", "2/3", 0.6899]], "relaxed_in": "r²SCAN", "starting_structure": "a calculated one from the Alexandria database"}, "values": {"mean_charges_e": {"Sr": 1.44, "Pt": -1.64, "Zn": 0.62, "Si": 0.61}, "mean_basin_volumes_Å3": {"Sr": 18.9, "Pt": 25.5, "Zn": 11.1, "Si": 15.4}}, "ground_state": {"method": "r²SCAN", "program": "our DFT code", "energy_above_hull_meV_per_atom": 74, "magnetic_order": "none"}, "run_times": {"this_property": ["Our DFT code, r²SCAN single point with Bader charges (6 atoms, 972 k-points): 16 s on 4 vCPUs (AMD EPYC)."]}}